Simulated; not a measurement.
{"formula": "Y2Pt3AgSi4", "space_group": "P-4m2", "property": "optical response and colour of a metal", "method": {"name": "r²SCAN", "program": "dft", "known_error": "In our tests on 21 metals, its reflectance near 633 nm missed the measured one by 4 percentage points in the median, but by 19 to 28 in copper, TiN and AuAl₂, and in an earlier test by 38 in VN."}, "notes": ["The spectrum is that of independent particles, without local fields or spin–orbit coupling. The free electrons' damping isn't calculated, but taken as 0.1 eV. The transitions between bands are smeared by 0.1 eV, and their lifetimes, which would smooth peaks and dips, are left out.", "A reflectance is a flat surface's at normal incidence, and the colour is that of its mirror reflection in daylight. They and ε are means over polarisations. The film is free-standing and has that mean ε, and the sunlight is AM1.5G. The sphere is far smaller than the wavelength, and a value for a range is a mean over photon energy.", "The lowest plasmon is taken as the first energy at which ε₁ rises through zero with an ε₂ under 2, or under 5 if that zero is sharp. The strongest peak of energy loss can lie far higher. Over 8 eV ε₁ often grazes zero, so the plasmon can be many eV wide, and another zero could have counted. Its energy hasn't been tested against measurement."], "structure": {"cell": {"a": 4.186, "c": 9.958}, "sites": [["Y", "2g", 0, 0.5, 0.2541], ["Pt", "1a", 0, 0, 0], ["Pt", "2g", 0, 0.5, 0.6208], ["Ag", "1b", 0.5, 0.5, 0], ["Si", "1c", 0.5, 0.5, 0.5], ["Si", "1d", 0, 0, 0.5], ["Si", "2g", 0, 0.5, 0.8595]], "relaxed_in": "r²SCAN", "starting_structure": "a calculated one from the Alexandria database"}, "values": {"unscreened_plasma_energy_of_free_electrons_eV": 5.16, "least_unscreened_plasma_energy_over_polarisations_eV": 4.05, "polarisation_of_plasmon_and_onset": "across c", "lowest_plasmon_eV": 17.51, "interband_onset_eV": null, "reflectance_percent": {"450 nm": 39, "550 nm": 39, "633 nm": 49, "650 nm": 51}, "permittivity_at_633_nm": {"ε1": -2.9, "ε2": 11}, "interband_ε2": {"0.5 eV": 38, "0.75 eV": 27, "1 eV": 19, "1.25 eV": 22, "1.5 eV": 19, "2 eV": 9.8, "3 eV": 11, "5 eV": 8.3}, "plasmonic_quality_−ε1/ε2_at_633_nm": 0.28, "colour_CIELAB": {"L*": 70, "a*": 8, "b*": 2, "C*": 8}, "sunlight_absorbed_by_an_opaque_piece_percent": 44, "daylight_through_a_10_nm_film_percent": 42, "width_of_hyperbolic_range_eV": 0.0, "absorption_of_a_small_sphere_in_water_um2_per_um3": {"400 to 700 nm": 20, "700 to 1350 nm": 7.3}, "mean_interband_ε2_from_800_to_2500_nm": 24}, "ground_state": {"method": "r²SCAN", "program": "dft", "energy_above_hull_meV_per_atom": 17, "magnetic_order": "none"}, "notes_on_the_results": {"notes": ["The free electrons' plasma energy is 5.16 eV (5.6 across c and 4.0 along c). The plasmon is given for light polarised across c, where the crystal conducts best. That polarisation's ε₁ first rises through zero at 2.08 eV, but with an ε₂ of 8.7 that is too damped to count as a plasmon. The lowest zero that is sharp, or has little loss, is the plasmon at 17.51 eV.", "Up to 8 eV, the mean ε₂ of the transitions between bands has a local peak of 11 at 2.9 eV. For light polarised across c, the ε₂ of the transitions between bands is already over 1 at 0.3 eV, the lowest energy that is looked at, so no onset is given. A clear window, in which it stays under 1 just above the plasmon, is looked for only where the plasmon lies under 5 eV.", "At 633 nm, by axis, ε is −1.3 + 9.6i across c and −6.2 + 13i along c. Depending on the polarisation, it reflects 45% across c and 58% along c, a contrast of 14 points by the unrounded values.", "The absorption of a small sphere of it in water has no strong, clear peak between 0.5 and 5 eV, but rises to 54 μm² per μm³ by 5 eV. The sphere's plasmon needs ε₁ near −3.5 and a small ε₂.", "From 5.02 eV to 6.14 eV, ε₁ is negative for one polarisation and positive for another, and that is the widest of several such stretches. But to count as hyperbolic it has to be larger in size than ε₂ in both, and no such range is 0.05 eV wide. Within that stretch it comes nearest at 5.74 eV, where ε is 1.1 + 6.3i across c and −1.2 + 6.5i along c."]}, "run_times": {"this_property": ["r²SCAN single point with independent-particle optics (10 atoms, 384 k-points, 192-point k-mesh for the optics, 135 bands, k·p interpolation between the k-points): 93 s on 4 vCPUs (AMD EPYC)."]}}